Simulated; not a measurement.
{"formula": "Al3.75Ru0.25C3", "space_group": "R-3m", "property": "random alloy", "of": {"alloy": "(Al1-xRux)4C3", "x": 0.062}, "method": {"name": "r²SCAN on a special quasirandom cell of 56 atoms, at 0 K and without the entropy of mixing; the gap is HSE06's without spin–orbit coupling, from that cell's highest filled level to its lowest empty one", "program": "The DFT code, and icet 4.0 for the arrangement", "known_error": "In our tests on 13 compounds of Ru, Rh or Os without moments, to which it gave under 2.3 eV, HSE06's gap was always wider than the measured one, by 0.35 eV on average."}, "notes": ["The gap is that of one small arrangement, whose outermost levels may lie on a few atoms, so it can differ in a larger cell.", "In our tests two codes' mixing energies differed by up to 1.3 meV per atom, which here would be 0.04 eV in the interaction parameter.", "The cell holds only 2 Ru atoms, so it is a rough stand-in for a random alloy.", "The distances are means over each shared site's 4 nearest atoms.", "Ru could take 2 kinds of site, and which it prefers wasn't sought."], "caution": "Some of these results are doubtful; see the notes after them.", "structure": {"cell": {"a": 3.366, "c": 24.706}, "sites": [[{"Al": 0.938, "Ru": 0.062}, "6c", 0, 0, 0.1294], [{"Al": 0.938, "Ru": 0.062}, "6c", 0, 0, 0.2947], ["C", "3a", 0, 0, 0], ["C", "6c", 0, 0, 0.2166]], "relaxed_in": "r²SCAN", "starting_structure": "one between the relaxed Al4C3 and Ru4C3, both begun in the structure of Al4C3, which is a measured one from the Crystallography Open Database"}, "values": {"band_gap_eV": 0.97, "mixing_energy_meV_per_atom": 80.4, "interaction_parameter_eV_per_shared_site": 2.401, "formation_energy_eV_per_atom": -0.101, "net_spin_moment_μB_per_atom": 0.0, "density_g_per_cm3": 3.34, "volume_Å3_per_atom": 11.55, "volume_above_vegards_law_percent": 0.7, "mean_nearest_neighbour_distances_Å": {"Al–C": 2.06, "Ru–C": 2.16}}, "ground_state": {"method": "r²SCAN", "program": "dft", "energy_above_hull_meV_per_atom": 160}, "notes_on_the_results": {"notes": ["By a learned potential, Ru4C3 would distort in this structure and gain 4 meV per atom. Its energy and volume leave that out, while the alloy's cell was free to distort, so the mixing energy may be too low, and the departure from Vegard's law may be the distortion's.", "Among measured and predicted phases the hull is of Al4C3 (R-3m), RuAl2 (Fddd) and C, and lies 80 meV per atom below the end members in this structure, from which the mixing energy is taken.", "Neither end member was found to have moments, and the cell was started with parallel spins on Ru. Another cell, which was started without spin, gave a mixing energy of 80.4 meV per atom, at x = 0.0625. No other start was tried, so a lower state may exist.", "The cell ended with next to no moment.", "The structure is the supercell's average, in Al4C3's symmetry, and the atoms lie up to 0.51 Å from its sites. A learned potential took the relaxation's first steps, and DFT finished it.", "The formation energy is relative to fcc Al, hcp Ru and graphite."]}, "run_times": {"this_property": ["r²SCAN single point, 2 runs (7 atoms): 3 s (121 k-points, spin-polarised) and 3 s (578 k-points) on 4 vCPUs (AMD EPYC).", "r²SCAN relaxation (7 atoms, 121 k-points, 5 steps): 3 s on 4 vCPUs (AMD EPYC).", "r²SCAN single point with band energies, 2 runs (7 atoms, 121 k-points): 3 s (bands at 95 k-points) and 9 s (bands at 22 k-points) on 4 vCPUs.", "The learned potential PET-MAD, first guess at the structure, which DFT may not use (7 atoms): 16 s on 4 vCPUs (AMD EPYC).", "r²SCAN single point, 6 runs (7 atoms): from 6 s (432 k-points, light settings) to 10 s (1,250 k-points) on 4 vCPUs (AMD EPYC), summing to 49 s.", "r²SCAN single point, 2 runs (56 atoms, 150 k-points): 81 to 88 s each on 16 vCPUs (AMD EPYC).", "r²SCAN relaxation, 4 runs (7 atoms): from 8 s (256 k-points, 3 steps) to 22 s (144 k-points, spin-polarised, 9 steps) on 4 vCPUs (AMD EPYC), summing to 64 s.", "r²SCAN relaxation, 3 runs (56 atoms, 72 k-points, 5 steps): from 72 s to 3.3 min (spin-polarised) on 16 vCPUs (AMD EPYC), summing to 7.2 min.", "r²SCAN single point with band energies (7 atoms, 675 k-points, bands at 276 k-points): 17 s on 4 vCPUs (AMD EPYC).", "r²SCAN single point with band energies, 3 runs (56 atoms, 48 k-points): from 41 s (bands at 15 k-points) to 92 s (bands at 125 k-points) on 16 vCPUs (AMD EPYC), summing to 3.0 min.", "The learned potential PET-OMat, relaxations of the shaken end members, with the choice of their supercell (56 atoms): 55 s on 4 vCPUs (AMD EPYC).", "icet and the learned potential PET-OMat, search for a special quasirandom structure, and its relaxation to start DFT from (56 atoms): 54 s on 4 vCPUs (AMD EPYC).", "r²SCAN relaxation, unconverged, 2 runs (56 atoms, 72 k-points, 6 steps): 1.8 min and 5.2 min (spin-polarised) on 16 vCPUs (AMD EPYC).", "HSE06 single point with band energies (56 atoms, 18 k-points, bands at 3 k-points): 59 s on 32 vCPUs (AMD EPYC).", "Together these used 6.2 vCPU-hours.", "Its runs, timed or not, include those on its pure end members."]}}